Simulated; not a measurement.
{"formula": "FeSbS", "space_group": "Pbca", "property": "relaxed structure and formation energy", "method": {"name": "r²SCAN", "program": "dft", "known_error": "On compounds other than oxides and halides in our tests, it missed measured formation enthalpies by 0.06 eV per atom and volumes by 1.6% on average. Its competing phases and elements may have used any of our builds. Put on one zero, their energies agreed within 0.13 meV per atom in nine of ten, but about one magnetic run in fifty ended in another state."}, "notes": ["A learned potential took the relaxation's first steps, and DFT finished it. No distortion of lower symmetry was looked for, except any that an order of spins or orbitals brings, so the crystal may be unstable against one.", "The values with spin–orbit coupling rest on a further run, with no atom moved. All the others leave it out.", "The hull is built from a list of measured and predicted phases of these elements, in the same method. Most of those were relaxed by a learned potential and then loosely by DFT, which in a few left the potential's cell as it was.", "In our tests the cohesive energies of 22 transition metals missed by 0.4 eV per atom on average, and a compound carries its elements' errors in proportion."], "caution": "Some of these results are doubtful; see the notes after them.", "structure": {"cell": {"a": 5.905, "b": 5.927, "c": 11.184}, "sites": [["Fe", "8c", 0.0153, 0.1186, 0.1004], ["Sb", "8c", 0.1244, 0.0046, 0.3198], ["S", "8c", 0.1396, 0.7281, 0.5664]], "relaxed_in": "r²SCAN", "before_relaxation": {"source": "a guess, made by putting other elements into another crystal's structure, and relaxing or resizing it with learned potentials", "space_group": "Pbca", "cell": {"a": 5.918, "b": 5.949, "c": 11.207}, "sites": [["Fe", "8c", 0.0148, 0.1183, 0.1005], ["Sb", "8c", 0.1232, 0.0022, 0.3194], ["S", "8c", 0.1397, 0.7276, 0.5665]]}}, "values": {"formation_energy_eV_per_atom": -0.239, "energy_above_hull_meV_per_atom": 127, "cohesive_energy_eV_per_atom": 3.63, "band_gap_eV": 0.72, "gap_is_direct": true, "least_direct_gap_eV": 0.72, "density_g_per_cm3": 7.12, "volume_Å3_per_atom": 16.31, "magnetic_order": "none", "formation_energy_with_spin_orbit_eV_per_atom": -0.238, "band_gap_with_spin_orbit_eV": 0.71, "least_direct_gap_with_spin_orbit_eV": 0.71, "dimensions_of_bonding": 3, "is_polar": false, "nearest_neighbours_Å": {"Fe–S": 2.18, "Sb–S": 2.56}, "neighbours": {"Fe": "3 S (1 at 2.18, 1 at 2.21 and 1 at 2.26 Å), 3 Sb (1 at 2.57, 1 at 2.59 and 1 at 2.62 Å) and 1 Fe at 2.66 Å", "Sb": "3 S (1 at 2.56, 1 at 3.15 and 1 at 3.21 Å) and 3 Fe (1 at 2.57, 1 at 2.59 and 1 at 2.62 Å) [2 more S at 3.36 to 3.42 Å]", "S": "3 Fe (1 at 2.18, 1 at 2.21 and 1 at 2.26 Å) and 3 Sb (1 at 2.56, 1 at 3.15 and 1 at 3.21 Å)"}, "shortest_distances_of_other_pairs_Å": {"Sb–Sb": 3.31}, "lowest_mixture_of_other_formulas": [{"formula": "FeS", "space_group": "P4/nmm", "share_of_atoms": 0.667, "formation_energy_eV_per_atom": -0.55, "structure_is_from": "the Materials Project"}, {"formula": "Sb", "share_of_atoms": 0.333}], "energy_above_that_mixture_meV_per_atom": 127}, "measured": ["Measured on FeSbS (gudmundite, P21/c): density 6.95 g/cm³ (calculated from X-ray cell).", "Measured on FeSbS (gudmundite, P21/c): density 6.978 g/cm³ (298 K, X-ray diffraction).", "Measured on FeSbS (gudmundite, P21/c): density 6.72 g/cm³ (mineral, specific gravity).", "Measured on FeSbS (P21/c): volume 16.63 Å³/atom (diffraction).", "Measured on FeSbS (P21/c): volume 16.59 Å³/atom (diffraction)."], "notes_on_the_results": {"notes": ["Through its 3 S, Fe shares an edge with 1 Fe, and corners with 4 Fe (Fe–S–Fe 130°) and 9 Sb. Through its 3 S, Sb shares an edge with 1 Sb, and corners with 9 Fe and 4 Sb (Sb–S–Sb 79 to 174°).", "The formation energy is relative to ferromagnetic bcc Fe, rhombohedral Sb and orthorhombic S₈.", "Another structure of this formula, a measured one (COD 9000017) in space group P2_1/c, lies 13 meV per atom below the crystal. That structure has a formation energy of −0.252 eV per atom and 16.5 Å³ per atom, and is listed with 12 atoms in its primitive cell. On its own mesh of k-points, that structure's gap is 0.8 eV in r²SCAN (a full calculation, which looks between those k-points, may find it up to 1 eV narrower, or closed).", "The relaxed crystal is itself among the listed phases, one built by analogy with a form of CoSbS.", "No moments survive from a start with parallel spins.", "The band gap is direct, at Γ.", "Without spin–orbit coupling, a narrow gap in r²SCAN of a compound of Sb, Te, Hg or Tl can be too wide as well as too narrow."]}, "run_times": {"relaxation_and_ground_state": ["The learned potential PET-OMat, first guess at the structure, which DFT may not use (24 atoms): 7 s on 4 vCPUs (Intel Xeon).", "r²SCAN single point, 2 runs (24 atoms): 8 s (36 k-points) and 23 s (24 k-points, spin-polarised) on 4 vCPUs (AMD EPYC).", "r²SCAN single point, 2 runs (24 atoms): 6 s (100 k-points) and 16 s (128 k-points) on 16 vCPUs.", "r²SCAN relaxation (24 atoms, 48 k-points, 7 steps): 20 s on 16 vCPUs (Intel Xeon).", "r²SCAN single point with band energies (24 atoms, 64 k-points, bands at 94 k-points): 15 s on 16 vCPUs (AMD EPYC).", "r²SCAN single point with band energies (24 atoms, 64 k-points, bands at 4 k-points): 14 s on 4 vCPUs (AMD EPYC).", "r²SCAN+SOC single point with band energies (24 atoms, 36 k-points, bands at 11 k-points): 16 s on 16 vCPUs (AMD EPYC).", "Together these used 23 vCPU-minutes."]}}